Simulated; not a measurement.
{"fragment": "CH3C(CH3)NC(CH3)NC(CH2)CH2", "formula": "C8H13N2", "face": "Cu(111)", "about": "Part of a network of reactions for the thermal atomic layer deposition of Cu on itself. The slab was cut from the crystal at rev-vdW-DF2's lattice (a = 3.608 Å), and is 6.2 Å thick, with its lowest 50% of atoms held. In rev-vdW-DF2's tests of this slab with Cl, CO and an adatom, a finer k-mesh than the energies' moved an energy of adsorption by up to 0.02 eV (1.4%), a wider cell (where the site was the same) by 0.03 eV (2.2%), and more held layers by 0.04 eV (3.0%), where the percentages are of those energies' mean size.", "method": "Plane-wave PAW DFT. rev-vdW-DF2 made the structures and vibrations, from starts that learned potentials proposed, and r²SCAN+rVV10, optB88-vdW and RPBE are single points on those structures. optB88-vdW is close kin to rev-vdW-DF2, so their agreement shows little, and RPBE has no dispersion, so it binds large fragments too weakly. A star marks what is adsorbed. Each fragment is alone in its cell on a clean face, where a film that grows is crowded and rough. Energies are electronic, with no zero-point energy unless they say so. The slab is Cu100, with its lowest 50 atoms held, in a cell of 1.41 nm² by 25 Å, with a dipole correction. Its k-mesh is 2×2 shifted for structures and 3×3 shifted for energies, which are extrapolated from a Gaussian smearing of 0.2 eV. Each energy had a search for lower electronic states. rev-vdW-DF2's also tested for a magnet, and the other methods have spin only where it found one. Free molecules and solids were relaxed in rev-vdW-DF2 too, in cells and meshes of their own, and each method has one cutoff for them and the slab. Atoms count as bonded within 1.22 times the sum of their covalent radii plus 0.1 Å, and hollows of different stacking aren't told apart. Wavenumbers are with the slab held still, so by the reduced mass the stretch of a bond to one of its atoms is too low, by up to about half where that atom is much the lighter.", "search": "The learned potential PET-MAD relaxed 112 starts, which were made by docking it at random sites. It then tried 96 changes to the lowest. Another learned potential relaxed 144 more starts. DFT relaxed 4 of the proposed structures.", "known_errors": ["Against 9 binding energies of H, O and small molecules on Ru, Rh and Ir, derived from measurements, the mean absolute error was 0.33 eV (29% of the mean size) in rev-vdW-DF2, 0.49 (43%) in r²SCAN+rVV10, 0.33 (29%) in optB88-vdW and 0.29 (25%) in RPBE. In rev-vdW-DF2, all of them were too strong. RPBE's error is mostly that of NH₃ and two alkanes, which it binds too weakly or not at all. In rev-vdW-DF2, 7 differences between them of over 0.2 eV (0.61 on average) were 25% off, and 100% had the right sign. So rev-vdW-DF2 missed our pass mark (0.2 eV and 25%, with differences under 50% off and 85% right in sign). Trends between faces are barely tested. No measured case had a halogen, a precursor or a large ligand, or was on Mo or a compound.", "A random 75 early fragments were searched again, about three times as hard and from another seed. In rev-vdW-DF2 that found a state over 0.1 eV lower (3% of a mean formation energy) in 6 of them, by at most 0.8 eV. The larger ones among them had had about 50 to 65 starts on PET-MAD, where later ones have 112."], "first_starts_that_became_something_else_on_PET-MAD": {"cyclo[C(NC(CH3)(NC(CH3)2))CH2CH2]*": 1, "cyclo[C(CH2)CH2N(C(CH3)2)C(CH3)N]*": 1}, "formation_energy_eV": {"reaction": "8 CH4(g) + 2 NH3(g) → CH3C(CH3)NC(CH3)NC(CH2)CH2* + 12.5 H2(g)", "rev-vdW-DF2": 8.35, "r²SCAN+rVV10": 9.09, "optB88-vdW": 8.13, "RPBE": 11.52, "range": "3.39 eV, 37% of their mean size (0.96 eV without RPBE)", "signs": "agree"}, "in_rev-vdW-DF2": {"bonded": "C to 1 Cu (×2); N to 1 Cu", "bonds_to_the_slab_Å": {"C1–Cu(s)": [2.13], "C5–Cu(s)": [2.09], "N8–Cu(s)": [2.01]}, "own_bonds_Å": {"C1–C4": 1.41, "C4–C5": 1.42, "C4–N8": 1.43, "N8–C9": 1.3, "C9–C10": 1.51, "C9–N14": 1.37, "N14–C15": 1.28, "C15–C16": 1.5, "C15–C20": 1.49}, "bader_charge_e": -0.24, "bader_charges_e": {"C1": -0.16, "C4": 0.27, "C5": -0.16, "N8": -1.16, "C9": 1.05, "C10": 0.02, "N14": -1.19, "C15": 0.69, "C16": -0.01, "C20": 0.0}, "work_function_eV": {"clean": 5.04, "with_it": 3.63}, "d_band_centre_of_the_bonded_atoms_when_clean_eV": -2.45, "largest_move_of_a_slab_atom_Å": 0.16, "wavenumbers_cm-1": "38 50 61 76 86 100 107 129 140 143 169 185 211 268 304 322 392 425 445 505 521 547 584 651 667 719 750 778 823 857 892 905 932 973 981 1011 1022 1055 1071 1230 1252 1289 1309 1343 1347 1349 1398 1405 1417 1419 1422 1423 1426 1439 1579 1666 2898 2903 2955 2963 2979 3010 3017 3023 3036 3045 3055 3097 3108", "poses_and_their_eV_above_it_on_the_structures_mesh": [["C to 1 Cu (×2); N to 1 Cu", 0.0], ["C to 1 Cu (×2); N to 1 Cu", 0.15], ["C to 1 Cu (×3); N to 1 Cu; N to 2 Cu", 0.3]], "structure_Å": "C1 0.00 0.00 2.23; H2 -0.01 -1.06 2.51; H3 0.89 0.56 2.52; C4 -1.23 0.69 2.21; C5 -2.53 0.10 2.19; H6 -2.59 -0.94 2.51; H7 -3.35 0.74 2.52; N8 -1.18 2.11 2.07; C9 -0.93 2.86 3.10; C10 -0.73 2.32 4.50; H11 -1.27 2.95 5.22; H12 -1.06 1.28 4.58; H13 0.34 2.38 4.76; N14 -0.68 4.20 2.97; C15 -1.48 5.15 3.29; C16 -2.93 4.94 3.63; H17 -3.20 5.46 4.56; H18 -3.54 5.40 2.83; H19 -3.20 3.88 3.70; C20 -0.99 6.56 3.28; H21 -1.59 7.17 2.59; H22 -1.12 7.00 4.29; H23 0.07 6.61 2.99; Cu(s) 0.03 0.11 0.10; Cu(s) -2.68 0.12 0.10; Cu(s) -1.32 2.50 0.11"}, "run_times": ["a search for a fragment's poses with the learned potential PET-MAD (123 atoms): 1,702 s on 16 vCPUs (AMD EPYC).", "relaxations with a learned potential, and not DFT (123 atoms): 41 s on one shared H100.", "rev-vdW-DF2 relaxation of a slab, 5 runs (100 to 123 atoms): 52 to 1,017 s each on 16 vCPUs (AMD EPYC, Intel Xeon).", "rev-vdW-DF2 single point on a slab, with a search for lower electronic states, 3 runs (100 to 123 atoms): 39 to 812 s each on 16 vCPUs (AMD EPYC, Intel Xeon).", "r²SCAN+rVV10 single point on a slab, with a search for lower electronic states, 2 runs (100 to 123 atoms): 264 to 404 s each on 16 vCPUs (AMD EPYC).", "optB88-vdW single point on a slab, with a search for lower electronic states, 2 runs (100 to 123 atoms): 141 to 194 s each on 16 vCPUs (AMD EPYC, Intel Xeon).", "RPBE single point on a slab, with a search for lower electronic states, 2 runs (100 to 123 atoms): 118 to 168 s each on 16 vCPUs (Intel Xeon).", "rev-vdW-DF2 force constants of an adsorbate by finite differences in the DFT code, 4 runs (123 atoms): 1,047 to 1,938 s each on 16 vCPUs (AMD EPYC, Intel Xeon)."]}